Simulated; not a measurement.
{"formula": "LaSiO3F", "space_group": "P-62c", "property": "electric field gradients and quadrupole couplings", "method": {"name": "r²SCAN", "program": "dft", "known_error": "In our tests on 74 crystals, 83 quadrupole couplings of various elements lay typically 10% from the measured ones, and within 25% four times in five, though small ones can be far off."}, "notes": ["The gradients are for atoms at rest. Vzz is the tensor's principal value of largest size. A coupling is the size of eQVzz/h, for the isotope's tabulated quadrupole moment Q (Stone, IAEA, INDC(NDS)-0833, 2021). A site's number counts its element's sites in the structure's order.", "The remaining notes are on the crystal's structure and ground state.", "The gap in r²SCAN is typically 20 to 30% too narrow, by our tests."], "structure": {"cell": {"a": 7.082, "c": 10.892}, "sites": [["La", "6g", 0.3558, 0, 0], ["Si", "6h", 0.0468, 0.7751, 0.25], ["O", "6h", 0.2351, 0.0414, 0.25], ["O", "12i", 0.0772, 0.6815, 0.1232], ["F", "2a", 0, 0, 0], ["F", "4f", "1/3", "2/3", 0.5749]], "relaxed_in": "r²SCAN", "starting_structure": "a measured one from the Crystallography Open Database"}, "values": {"sites": {"La": {"Vzz_1e21_V_per_m2": 18.8, "asymmetry": 0.26, "Vzz_axis": "at 49° to its shortest bond (to F)", "isotope": "139La", "quadrupole_coupling_size_MHz": 93.8, "highest_NQR_line_MHz": 20.0}, "Si": {"Vzz_1e21_V_per_m2": -4.8, "asymmetry": 0.77}, "O1": {"Vzz_1e21_V_per_m2": 7.15, "asymmetry": 0.14, "isotope": "17O", "quadrupole_coupling_size_MHz": 4.43, "highest_NQR_line_MHz": 1.32}, "O2": {"Vzz_1e21_V_per_m2": 4.5, "asymmetry": 0.32, "isotope": "17O", "quadrupole_coupling_size_MHz": 2.78, "highest_NQR_line_MHz": 0.819}, "F1": {"Vzz_1e21_V_per_m2": -1.66, "asymmetry": 0.0}, "F2": {"Vzz_1e21_V_per_m2": -1.71, "asymmetry": 0.0}}}, "ground_state": {"method": "r²SCAN", "program": "dft", "energy_above_hull_meV_per_atom": 0, "magnetic_order": "none"}, "run_times": {"this_property": ["r²SCAN single point with electric field gradients (36 atoms, 108 k-points): 20 s on 16 vCPUs (AMD EPYC)."]}}